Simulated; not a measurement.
{"formula": "La2Cu2Si", "space_group": "C2/m", "property": "magnetic ground state among collinear orders", "method": {"name": "r²SCAN", "program": "dft", "known_error": "On metals with no moment on V to Ni or in an f shell in our tests, it told rightly whether a magnet has a net moment or is an antiferromagnet in 4 of 7, gave moments to 7 of 18 that have no magnetic order, and made weak magnets' moments several times too large. Its competing phases and elements may have used any of our builds. Put on one zero, their energies agreed within 0.13 meV per atom in nine of ten, but about one magnetic run in fifty ended in another state."}, "notes": ["The moments are spins alone, and a site's is that within a sphere whose radius is about 0.4 of its atom's shortest bond.", "A label such as La1 counts that element's sites, in the structure's order.", "The polarisation is averaged over about 0.1 eV."], "caution": "Some of these results are doubtful; see the notes after them.", "structure": {"cell": {"a": 11.022, "b": 4.192, "c": 11.169, "beta": 116.08}, "sites": [["La", "4i", 0.0999, 0, 0.3941], ["La", "4i", 0.3061, 0, 0.8655], ["Cu", "4i", 0.0395, 0, 0.909], ["Cu", "4i", 0.3942, 0, 0.3838], ["Si", "4i", 0.4217, 0, 0.177]], "relaxed_in": "r²SCAN", "starting_structure": "a calculated one from the Alexandria database"}, "values": {"magnetic_order": "ferromagnetic", "kind_of_order_is_decided_in_this_method": false, "net_moment_μB_per_formula_unit": 0.25, "magnetisation_T": 0.025, "site_moments_μB": {"La1": 0.06}, "spin_polarisation_at_fermi_level_percent": 11, "list_of_orders": [{"order": "parallel spins", "energy_meV_per_magnetic_atom": 0}, {"order": "no moments", "energy_meV_per_magnetic_atom": 2.9}]}, "ground_state": {"method": "r²SCAN", "program": "dft", "energy_above_hull_meV_per_atom": 60}, "notes_on_the_results": {"notes": ["By their coarse meshes of k-points, the list's energies can be several meV off.", "The magnetic order is undecided, since the lowest states are too close to rank with confidence. The values are for one of them. DFT often gives a metal weak moments that the real one lacks, so this one's may not be real.", "No state is clearly lower than this one, of those found from seven collinear starts. The list's distances and energies, per magnetic atom, are from rougher runs with fewer k-points, on the structure relaxed from parallel spins. With the full k-points, and relaxed only where that promised a gain, the best other state lies 3.0 meV per magnetic atom higher. Most of the moment lies outside the spheres of the atoms that count as magnetic, so these energies aren't couplings between those atoms' spins. One rougher run, whose opposed spins are slight within the atomic spheres, ended 1.9 meV per magnetic atom below parallel spins, and isn't counted among the other states. The atoms that count as magnetic here are half of the La."]}}